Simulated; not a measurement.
{"material": "amorphous Nb₄₆Hf₃₃Ti₂₁ oxide", "family": "optical oxide films and glasses", "design": {"base": "Nb", "second": "Ti", "second_percent": 21, "third": "Hf", "third_percent": 33, "fourth": null, "fourth_percent": 0}, "nominal_atomic_percent": {"Hf": 10.22, "Nb": 14.24, "O": 69.04, "Ti": 6.5}, "method": "One cell of this glass, which learned potentials quenched from the melt and DFT then relaxed. One cell's values scatter about the glass's. Springs kept the hot anions from pairing. So fast a quench leaves more disorder than a real glass has, and the composition may really crystallise or unmix. VASP then calculated the cells in r²SCAN+rVV10 at one k-point, without spin. A cell counts as relaxed if no force is over 0.15 eV/Å. A learned potential proposes how the ions follow a strain or a field, and directions in which it slides are pinned. That can leave one cell's modulus a fifth too high. The moduli are Voigt's averages, an upper bound. Neighbours are counted within 1.32 times the cation's usual distance to its three nearest anions, and their means are over the cations. The mean bond length averages each kind of bond's median. The formation energy is from the elements' crystals and molecules, whose runs had their own cutoff and k-meshes, with no correction. The electrons' responses are plain r²SCAN's. The spectrum is of independent electrons on a finer mesh, with the empty bands raised by HSE06's shift. Tauc's line is fitted where α is 30,000 to 200,000 per cm, and no gap is given where it ends well below the cells' lowest transitions. The index is at 633 nm, from ε∞ in a finite field, with that spectrum's dispersion.", "check_against_measurements": {"summary": "Against measurements on dense films and bulk glasses of oxides and oxynitrides, this method's mean error, and its root-mean-square error in a change, were: density 1% low and 5% (45 cases); Young's modulus 18% low and 21% (29 cases); index 1% high and 3% (34 cases); dielectric constant κ 3% low and 37% (76 cases); Tauc gap 13% low and 23% (31 cases, and 1 with no value). Over amorphous materials of all sorts, they were 1% high and 2% for 50 bond lengths, and 1% high and 13% for 53 coordination numbers. No formation energy or thermal conductivity was compared.", "properties": {"density": {"bar": "met", "least_change_taken_as_resolved": "12%"}, "Young's modulus": {"bar": "missed, with an error in a change of 21% (23% among films), against a bar of 11% and 64% for predicting no change", "least_change_taken_as_resolved": "26%"}, "refractive index": {"bar": "missed, with an error in a change of 4.1% among films, against a bar of 3.5% and 19% for predicting no change", "least_change_taken_as_resolved": "7%"}, "dielectric constant κ": {"bar": "missed, with an error in a change of 37% (45% among films), against a bar of 15% and 90% for predicting no change", "least_change_taken_as_resolved": "57%"}, "Tauc gap": {"bar": "missed, with an error in a change of 23%, against a bar of 9% and 39% for predicting no change", "least_change_taken_as_resolved": "26%"}, "mean bond length": {"bar": "missed, with an error in a change of 2.7% among films, against a bar of 2% and 22% for predicting no change", "least_change_taken_as_resolved": "4%"}, "mean coordination number": {"bar": "missed, with an error in a change of 13% (15% among films), against a bar of 10% and 69% for predicting no change", "least_change_taken_as_resolved": "17%"}}}, "atoms_in_the_cell": {"Hf": 10, "Nb": 14, "O": 67, "Ti": 6}, "density_g_per_cm3": 5.238, "youngs_modulus_gpa": 78.676, "mean_coordination": 5.5, "mean_bond_length_angstrom": 1.98, "formation_energy_ev_per_atom": -3.155, "bulk_modulus_gpa": 65.311, "shear_modulus_gpa": 30.278, "failures": [], "structure_from_the_learned_potential": {"cubic_cell_side_angstrom": 11.229, "positions_angstrom": {"Hf": [[0.091, 9.79, 3.131], [2.066, 7.283, 1.686], [2.337, 6.06, 9.467], [11.107, 3.453, 2.295], [5.442, 0.772, 8.078], [6.612, 10.689, 5.217], [0.402, 10.086, 6.336], [8.122, 8.659, 1.16], [4.729, 0.984, 3.065], [5.233, 8.074, 3.601]], "Nb": [[1.693, 11.076, 0.937], [8.831, 4.354, 8.339], [6.943, 0.682, 11.176], [2.398, 2.735, 7.196], [10.648, 7.594, 7.924], [5.97, 4.321, 3.07], [10.217, 6.065, 11.029], [5.635, 4.07, 6.717], [4.958, 3.641, 10.35], [7.665, 9.428, 8.877], [3.301, 10.36, 5.341], [11.19, 0.218, 9.186], [2.783, 3.615, 1.346], [4.883, 7.649, 7.016]], "O": [[1.646, 9.716, 4.575], [6.126, 3.905, 4.803], [9.105, 10.9, 9.036], [4.546, 3.079, 2.604], [10.745, 5.128, 3.216], [1.784, 3.007, 2.794], [8.854, 6.686, 1.219], [8.964, 7.146, 4.236], [9.023, 1.961, 5.987], [5.49, 6.083, 6.349], [10.521, 3.501, 8.369], [5.173, 4.344, 8.6], [4.956, 10.18, 3.924], [1.403, 10.847, 10.312], [8.237, 2.41, 8.579], [7.711, 4.057, 2.416], [2.002, 4.009, 8.542], [3.689, 3.753, 6.306], [10.267, 2.327, 3.608], [0.122, 6.609, 1.134], [5.555, 6.078, 3.174], [5.785, 1.943, 9.822], [7.496, 4.528, 7.079], [8.576, 8.46, 7.504], [7.988, 2.251, 0.254], [3.61, 1.515, 7.926], [9.72, 8.985, 2.309], [5.799, 0.651, 1.311], [6.152, 4.379, 0.347], [0.53, 7.727, 3.294], [3.932, 8.346, 5.501], [3.833, 2.483, 0.176], [6.054, 8.637, 8.119], [0.28, 0.346, 1.99], [1.008, 2.391, 5.945], [3.61, 8.063, 2.579], [5.998, 2.269, 6.942], [8.116, 10.617, 0.52], [0.05, 9.508, 8.324], [6.404, 1.056, 4.109], [3.427, 4.788, 10.674], [1.422, 9.353, 1.544], [3.704, 7.011, 8.273], [0.407, 5.161, 10.111], [9.911, 4.158, 0.751], [6.573, 8.458, 5.359], [2.271, 10.521, 6.905], [9.669, 5.956, 7.666], [4.936, 10.713, 6.522], [10.638, 8.341, 6.069], [1.143, 3.158, 0.388], [10.609, 1.565, 10.303], [10.173, 7.519, 9.863], [8.491, 5.009, 10.093], [10.683, 0.519, 7.217], [1.052, 6.855, 8.023], [7.717, 8.411, 10.366], [8.524, 9.996, 4.944], [6.599, 8.619, 2.294], [6.331, 10.789, 9.61], [2.712, 5.384, 1.908], [2.315, 7.306, 10.946], [3.35, 0.826, 4.58], [1.191, 1.676, 8.685], [3.235, 0.339, 1.731], [7.294, 11.183, 7.175], [10.861, 11.12, 4.705]], "Ti": [[8.75, 1.072, 7.555], [10.199, 6.812, 2.884], [8.055, 3.972, 0.611], [0.496, 3.13, 9.686], [10.637, 1.681, 5.218], [8.494, 8.334, 5.516]]}}, "structure_relaxed_by_dft": {"cubic_cell_side_angstrom": 11.211, "positions_angstrom": {"Hf": [[0.085, 9.804, 3.119], [2.05, 7.332, 1.654], [2.355, 6.051, 9.464], [11.101, 3.399, 2.269], [5.413, 0.739, 8.101], [6.597, 10.669, 5.215], [0.391, 10.077, 6.323], [8.115, 8.622, 1.152], [4.726, 0.976, 3.071], [5.229, 8.051, 3.591]], "Nb": [[1.635, 11.173, 0.937], [8.807, 4.344, 8.312], [6.94, 0.68, 11.171], [2.382, 2.711, 7.223], [10.638, 7.557, 7.88], [6.001, 4.317, 2.994], [10.206, 6.058, 11.004], [5.642, 4.026, 6.672], [4.981, 3.66, 10.336], [7.647, 9.404, 8.866], [3.295, 10.345, 5.328], [11.146, 0.202, 9.174], [2.813, 3.611, 1.375], [4.878, 7.638, 6.99]], "O": [[1.633, 9.71, 4.569], [6.062, 3.9, 4.746], [9.08, 10.879, 9.044], [4.545, 3.072, 2.557], [10.767, 5.12, 3.129], [1.786, 3.023, 2.816], [8.826, 6.633, 1.208], [8.954, 7.139, 4.203], [8.992, 1.977, 5.996], [5.486, 6.057, 6.353], [10.514, 3.535, 8.411], [5.226, 4.33, 8.588], [4.941, 10.173, 3.902], [1.345, 10.788, 10.314], [8.244, 2.401, 8.593], [7.78, 4.066, 2.44], [2.022, 3.974, 8.59], [3.689, 3.708, 6.336], [10.235, 2.34, 3.627], [0.09, 6.75, 1.087], [5.576, 6.07, 3.12], [5.806, 1.938, 9.819], [7.506, 4.458, 7.003], [8.579, 8.459, 7.479], [7.998, 2.238, 0.293], [3.589, 1.481, 7.952], [9.725, 8.96, 2.269], [5.773, 0.634, 1.312], [6.146, 4.344, 0.453], [0.55, 7.736, 3.282], [3.928, 8.329, 5.462], [3.799, 2.504, 0.093], [6.047, 8.615, 8.105], [0.206, 0.394, 2.008], [0.991, 2.388, 5.963], [3.632, 8.046, 2.537], [5.982, 2.22, 6.935], [8.102, 10.586, 0.533], [0.037, 9.48, 8.3], [6.394, 1.069, 4.126], [3.484, 4.83, 10.685], [1.472, 9.439, 1.578], [3.699, 7.007, 8.246], [0.464, 5.149, 10.166], [9.936, 4.141, 0.704], [6.553, 8.445, 5.355], [2.254, 10.51, 6.896], [9.628, 5.941, 7.617], [4.918, 10.673, 6.52], [10.637, 8.32, 6.031], [1.16, 3.041, 0.417], [10.582, 1.56, 10.309], [10.141, 7.48, 9.804], [8.448, 4.992, 10.066], [10.633, 0.507, 7.206], [1.047, 6.794, 8.005], [7.715, 8.365, 10.344], [8.503, 9.975, 4.919], [6.613, 8.625, 2.318], [6.309, 10.749, 9.62], [2.61, 5.393, 1.856], [2.303, 7.34, 10.901], [3.342, 0.84, 4.593], [1.162, 1.651, 8.677], [3.168, 0.482, 1.745], [7.27, 11.126, 7.184], [10.829, 11.116, 4.697]], "Ti": [[8.711, 1.068, 7.54], [10.211, 6.811, 2.865], [8.066, 3.968, 0.623], [0.495, 3.114, 9.722], [10.615, 1.686, 5.228], [8.477, 8.308, 5.494]]}}, "run_times": ["melt and quench on the learned potential PET-MAD-S 1.6 (with VASP's single points, to correct its pressure), 6 runs (97 to 100 atoms): 5,981 to 18,833 s each on 4 vCPUs (AMD EPYC).", "r²SCAN+rVV10 relaxation in VASP, 6 runs (97 to 100 atoms): 315 to 3,572 s each on 16 vCPUs (AMD EPYC, Intel Xeon).", "r²SCAN response to a field in VASP, 4 runs (97 to 100 atoms): 1,879 to 3,995 s each on 16 vCPUs (AMD EPYC, Intel Xeon).", "r²SCAN+rVV10 force constants in VASP, 4 runs (97 to 100 atoms): 872 to 1,062 s each on 16 vCPUs (AMD EPYC).", "r²SCAN+rVV10 elastic constants in VASP, 6 runs (97 to 100 atoms): 962 to 2,065 s each on 16 vCPUs (AMD EPYC, Intel Xeon).", "HSE06 levels in VASP, 4 runs (97 to 100 atoms): 271 to 366 s each on 16 vCPUs (AMD EPYC, Intel Xeon).", "r²SCAN optical spectrum in VASP, 4 runs (97 to 100 atoms): 655 to 792 s each on 16 vCPUs (Intel Xeon).", "r²SCAN response to a field in VASP (again, by damped steps, as the Born charges had missed their sum rule) (97 atoms): 6,928 s on 16 vCPUs (AMD EPYC)."]}